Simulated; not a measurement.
{"formula": "TaCoPd", "space_group": "Cmcm", "property": "relaxed structure and formation energy", "method": {"name": "r²SCAN", "program": "dft", "known_error": "On magnetic metals in our tests, it missed measured formation enthalpies by 0.08 eV per atom and volumes by 2% on average. Its competing phases and elements may have used any of our builds. Put on one zero, their energies agreed within 0.13 meV per atom in nine of ten, but about one magnetic run in fifty ended in another state."}, "notes": ["A learned potential took the relaxation's first steps, and DFT finished it. No distortion of lower symmetry was looked for, except any that an order of spins or orbitals brings, so the crystal may be unstable against one.", "The values with spin–orbit coupling rest on a further run, with no atom moved and the spins started along c. All the others leave it out.", "The hull is built from a list of measured and predicted phases of these elements, in the same method. Most of those were relaxed by a learned potential and then loosely by DFT, which in a few left the potential's cell as it was.", "In our tests the cohesive energies of 22 transition metals missed by 0.4 eV per atom on average, and a compound carries its elements' errors in proportion.", "The states at the Fermi level are averaged over about 0.1 eV.", "Our list of phases has no other structure of this formula, so none was compared.", "r²SCAN puts the magnetic metals Cr, Fe and Co too low in energy beside many of their compounds, so one that has been made can seem unstable, most of all where that element is among its competing phases. In our tests, the formation energies of CoSb, Co₂P, Zr₂Co, HfCo₂, FeGe, FeSi and Cr₃Si lay about 0.1 to 0.2 eV per atom above measured ones, but those of Pt's alloys with Cr or Fe (CrPt₃, FePt, FePt₃ and Fe₃Pt) lay about as far below.", "r²SCAN can give a metal moments that are too large, or that the real one lacks, and can choose the wrong order."], "values": {"formation_energy_eV_per_atom": -0.292, "energy_above_hull_meV_per_atom": 14, "cohesive_energy_eV_per_atom": 5.89, "band_gap_eV": 0.0, "states_at_fermi_level_per_eV_per_atom": 0.46, "unenhanced_sommerfeld_coefficient_mJ_per_K2_per_mol_of_atoms": 1.09, "density_g_per_cm3": 13.39, "volume_Å3_per_atom": 14.32, "magnetic_order": "antiferromagnetic", "kind_of_order_is_decided_in_this_method": true, "net_moment_μB_per_formula_unit": 0.0, "formation_energy_with_spin_orbit_eV_per_atom": -0.295, "band_gap_with_spin_orbit_eV": 0.0, "states_at_fermi_level_with_spin_orbit_per_eV_per_atom": 0.45, "dimensions_of_bonding": 3, "is_polar": false, "nearest_neighbours_Å": {"Ta–Co": 2.54, "Co–Pd": 2.69}, "neighbours": {"Ta": "6 Co (2 at 2.54 and 4 at 2.67 Å), 4 Pd (2 at 2.77 and 2 at 2.78 Å) and 4 Ta (2 at 3.08 and 2 at 3.25 Å)", "Co": "6 Ta (2 at 2.54 and 4 at 2.67 Å), 4 Co (2 at 2.66 and 2 at 3.08 Å) and 2 Pd at 2.69 Å", "Pd": "2 Co at 2.69 Å, 6 Pd (4 at 2.69 and 2 at 3.08 Å) and 4 Ta (2 at 2.77 and 2 at 2.78 Å)"}, "lowest_mixture_of_other_formulas": [{"formula": "TaCo", "space_group": "Pm-3m", "share_of_atoms": 0.444, "formation_energy_eV_per_atom": -0.207, "structure_is_from": "the Materials Project"}, {"formula": "TaPd3", "space_group": "I4/mmm", "share_of_atoms": 0.444, "formation_energy_eV_per_atom": -0.481, "structure_is_from": "the Materials Project"}, {"formula": "Co", "share_of_atoms": 0.111}], "energy_above_that_mixture_meV_per_atom": 14}, "structure": {"cell": {"a": 3.082, "b": 13.057, "c": 4.269}, "sites": [["Ta", "4c", 0, 0.0939, 0.25], ["Co", "4c", 0, 0.4393, 0.25], ["Pd", "4c", 0, 0.7707, 0.25]], "relaxed_in": "r²SCAN", "before_relaxation": {"source": "a calculated one from the Alexandria database", "space_group": "Cmcm", "cell": {"a": 3.139, "b": 13.127, "c": 4.215}, "sites": [["Ta", "4c", 0, 0.092, 0.25], ["Co", "4c", 0, 0.4404, 0.25], ["Pd", "4c", 0, 0.7702, 0.25]]}}, "notes_on_the_results": {"notes": ["The formation energy is relative to bcc Ta, ferromagnetic fcc Co (lower in r²SCAN than its usual form) and fcc Pd (ferromagnetic in r²SCAN, unlike the real metal; the moments lower that metal by about 10 meV per Pd atom)."]}, "run_times": {"relaxation_and_ground_state": ["The learned potential PET-OMat, first guess at the structure, which DFT may not use (6 atoms): 9 s on 4 vCPUs (Intel Xeon).", "r²SCAN single point, 13 runs (6 atoms): from 7 s (144 k-points, spin-polarised) to 38 s (1,080 k-points, spin-polarised) on 4 vCPUs (AMD EPYC), summing to 4.1 min.", "r²SCAN single point, 12 runs (spin-polarised): from 10 s (12 atoms, 280 k-points, light settings) to 27 s (12 atoms, 378 k-points, light settings) on 16 vCPUs (AMD EPYC), summing to 3.2 min.", "r²SCAN relaxation, 6 runs (6 atoms, spin-polarised): from 14 s (450 k-points, 6 steps) to 26 s (1,080 k-points, 5 steps) on 16 vCPUs (AMD EPYC), summing to 1.8 min.", "r²SCAN single point with band energies (6 atoms, 1,120 k-points, bands at 418 k-points, spin-polarised): 27 s on 16 vCPUs (AMD EPYC).", "r²SCAN single point with density of states (6 atoms, 288 k-points, 2,304-point k-mesh for the density of states, spin-polarised): 17 s on 16 vCPUs (AMD EPYC).", "r²SCAN+SOC single point with density of states (6 atoms, 288 k-points, 2,304-point k-mesh for the density of states): 53 s on 16 vCPUs (AMD EPYC).", "Together these used 2.0 vCPU-hours."]}}